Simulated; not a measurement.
{"formula": "(O2)Zn2F5", "space_group": "Cmmm", "property": "magnetic ground state among collinear orders", "method": {"name": "r²SCAN", "program": "dft", "known_error": "On oxides and halides that come out as metals without a U in our tests, it told rightly whether a magnet has a net moment or is an antiferromagnet in 25 of 44, and gave moments to 32 of 38 that have no magnetic order. Its competing phases and elements may have used any of our builds. Put on one zero, their energies agreed within 0.13 meV per atom in nine of ten, but about one magnetic run in fifty ended in another state."}, "notes": ["The moments are spins alone, and a site's is that within a sphere whose radius is about 0.4 of its atom's shortest bond.", "A label such as F1 counts that element's sites, in the structure's order.", "The polarisation is averaged over about 0.1 eV.", "r²SCAN can give a metal moments that are too large, or that the real one lacks, and can choose the wrong order."], "caution": "Some of these results are doubtful; see the notes after them.", "values": {"magnetic_order": "ferromagnetic", "kind_of_order_is_decided_in_this_method": true, "net_moment_μB_per_formula_unit": 1.0, "magnetisation_T": 0.11, "site_moments_μB": {"Zn": -0.05, "O": 0.36, "F1": -0.05, "F3": -0.08}, "spin_polarisation_at_fermi_level_percent": 84, "whole_band_gap_of_the_insulating_spin_eV": 1.42, "list_of_orders": [{"order": "parallel spins", "energy_meV_per_magnetic_atom": 0}, {"order": "spins opposed in all of the O–O pairs at 3.98 Å, none at 4.08 Å and none at 5.57 Å", "energy_meV_per_magnetic_atom": 1.4}, {"order": "spins opposed in all of the O–O pairs at 3.98 Å, none at 4.08 Å and all at 5.57 Å", "energy_meV_per_magnetic_atom": 1.6}, {"order": "spins opposed in none of the O–O pairs at 3.98 Å, none at 4.08 Å and all at 5.57 Å", "energy_meV_per_magnetic_atom": 2.9}]}, "structure": {"cell": {"a": 4.084, "b": 12.678, "c": 3.976}, "sites": [["Zn", "4i", 0, 0.1548, 0], ["O", "4j", 0, 0.4546, 0.5], ["F", "2a", 0, 0, 0], ["F", "4i", 0, 0.3149, 0], ["F", "4j", 0, 0.1457, 0.5]], "relaxed_in": "r²SCAN", "starting_structure": "a calculated one from the Alexandria database"}, "ground_state": {"method": "r²SCAN", "program": "dft", "energy_above_hull_meV_per_atom": 41}, "notes_on_the_results": {"notes": ["By their coarse meshes of k-points, the list's energies can be several meV off.", "This is the lowest state found from eight collinear starts. The list's distances and energies, per O, are from rougher runs with fewer k-points, on the structure relaxed from parallel spins. With the two compared states relaxed and with the full k-points, the best other state lies 4.3 meV per O higher. The list leaves out further states, from +11.6 up.", "It is a half-metal, with its gap in the minority spin. The polarisation's average reaches an edge of that gap, so the polarisation isn't a half-metal's 100% in the other spin, and the crystal may only be near one. The crystal's O₂ or O₃ groups have unpaired electrons, which r²SCAN spreads into a band. The superoxides of K, Rb and Cs are really insulators (Kováčik et al., 2012, arXiv:1206.1423), and this crystal may well be one too."]}}